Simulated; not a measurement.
{"formula": "Y8GaSe4S3", "space_group": "R-3m", "property": "Bader charges", "method": {"name": "r²SCAN, with Bader's analysis of the density", "program": "our DFT code", "known_error": "In our tests on over 100 crystals, our DFT code's and VASP's mean charges of an element differed by 0.01 e in the median, and by about 0.3 e at most, in perchlorates, where our DFT code's match a calculation with all the electrons."}, "notes": ["A Bader charge is not an oxidation state: in a salt it's usually smaller, and in an alloy it also counts how the atoms share the space.", "Our own script averages the atoms' charges, and gives any maximum of the density on a bond between two like atoms of a non-metal or metalloid to those atoms.", "Electrons between the atoms, as in an electride, count as an atom's unless the density has a maximum there."], "values": {"mean_charges_e": {"Y": 1.71, "Ga": -2.25, "Se": -1.55, "S": -1.74}, "mean_basin_volumes_Å3": {"Y": 16.0, "Ga": 32.5, "Se": 31.9, "S": 27.9}}, "structure": {"cell": {"a": 8.021, "c": 19.998}, "sites": [["Y", "6c", 0, 0, 0.2578], ["Y", "18h", 0.1661, 0.8339, 0.0774], ["Ga", "3a", 0, 0, 0], ["Se", "3b", 0, 0, 0.5], ["Se", "9d", 0.5, 0, 0.5], ["S", "9e", 0.5, 0, 0]], "relaxed_in": "r²SCAN", "starting_structure": "a calculated one from the Alexandria database"}, "ground_state": {"method": "r²SCAN", "program": "our DFT code", "energy_above_hull_meV_per_atom": 7, "magnetic_order": "none"}, "run_times": {"this_property": ["Our DFT code, r²SCAN single point with Bader charges (16 atoms, 700 k-points): 26 s on 16 vCPUs (AMD EPYC)."]}}